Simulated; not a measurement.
{"formula": "Ti3O3N2", "space_group": "Cm", "property": "point defect", "of": {"defect": "N vacancy", "site": ["N", "2a", 0.8192, 0, 0.0599]}, "method": {"name": "DD-RSH-CAM supercell at one k-point, with the atoms held where r²SCAN left them after a search in PBEsol, and corrected for its size", "program": "VASP 6.6.1, with our DFT code for the band gap and the permittivities, and pydefect 0.10.1 for the correction", "known_error": "Seven anion vacancies' levels were 0.2 eV from measured ones on average."}, "notes": ["VASP then ran DD-RSH-CAM on three of the defect's structures and on the perfect cell, with the atoms held. Those are the states that were stable in r²SCAN or might become so, and the hybrid hasn't tested any other charge. The valence-band top is the perfect cell's highest level, moved by r²SCAN's step from its k-point to the true top, and the gap of 3.5 eV is DD-RSH-CAM's by our DFT code. DD-RSH-CAM's share of exact exchange falls from 100% at short range to 13% at long range, which is the inverse of the crystal's electronic permittivity, and is half way between at 0.3 Å. Where a band edge is made of d levels whose shell isn't full, DD-RSH-CAM's gap can be far too wide: by 1 to 3 eV in the monoxides from MnO to NiO (Liu et al., 2020, J. Phys.: Condens. Matter 32, 015502). In our tests it is 0.7 eV too wide in TiO₂, whose shell is empty, and in LiCoO₂, whose cobalt has no moment, it is 6.5 eV where HSE06 gives 4.2.", "The remaining notes are on the crystal's structure and ground state.", "The gap in r²SCAN is typically 20 to 30% too narrow, by our tests."], "caution": "Some of these results are doubtful; see the notes after them.", "structure": {"cell": {"a": 9.812, "b": 3.777, "c": 9.899, "beta": 90.57}, "sites": [["Ti", "2a", 0, 0, 0], ["Ti", "2a", 0.0079, 0, 0.3932], ["Ti", "2a", 0.0652, 0, 0.6951], ["Ti", "2a", 0.675, 0, 0.1936], ["Ti", "2a", 0.7204, 0, 0.4966], ["Ti", "2a", 0.73, 0, 0.8882], ["O", "2a", 0.1121, 0, 0.1842], ["O", "2a", 0.5503, 0, 0.0184], ["O", "2a", 0.6155, 0, 0.6898], ["O", "2a", 0.8186, 0, 0.3256], ["O", "2a", 0.909, 0, 0.8215], ["O", "2a", 0.9099, 0, 0.559], ["N", "2a", 0.1694, 0, 0.8663], ["N", "2a", 0.1708, 0, 0.5209], ["N", "2a", 0.5591, 0, 0.3649], ["N", "2a", 0.8192, 0, 0.0599]], "relaxed_in": "r²SCAN", "starting_structure": "a calculated one from the Alexandria database"}, "values": {"host_band_gap_eV": 3.47, "stable_charges": null, "transition_levels": [{"charges": "+3/+2", "above_valence_band_eV": 2.98, "below_conduction_band_eV": 0.5}, {"charges": "+2/+1", "above_valence_band_eV": null, "below_conduction_band_eV": null}, {"charges": "+1/0", "above_valence_band_eV": null, "below_conduction_band_eV": null}]}, "ground_state": {"method": "r²SCAN", "program": "our DFT code", "energy_above_hull_meV_per_atom": 36, "magnetic_order": "none"}, "notes_on_the_results": {"notes": ["Charges from +3 to +1 were calculated, in a supercell of 80 atoms whose images lie 9.8 Å apart. There, at one mean-value k-point, away from Γ, VASP relaxed seven defect structures with PBEsol, and then, with r²SCAN, the best at each charge that the defect held. A relaxation stops, often at its first step in the second functional, once it is predicted to gain under 4 meV more in the first or 8 meV in the second, and that gain is counted. One that runs out of steps may have up to 50 meV left. The size correction (after Kumagai and Oba) uses a static permittivity of 26 to 57 by axis. Of three sites it is on the one that is lowest at a charge of +3, by 0.39 and 0.57 eV in PBEsol. Its other charges were started only there, and on another site its levels may differ. Of the four sites that N has, only three were calculated.", "As the Fermi level rises through the gap, the defect's charge seems to go from +3 to +2, then +1, then 0. (+3/+2) lies 2.98 eV above the valence-band top and 0.50 eV below the conduction-band bottom. (+2/+1) isn't settled: at a charge of +1, a further electron may well be held like the one before it, but this method can't show by how much. (+1/0) isn't settled: at a charge of +1, a further electron may well be held like the one before it, but this method can't show by how much. It isn't known whether the defect can turn negative.", "Counting from the valence-band top, the study from r²SCAN's energies, in HSE06's gap of 3.0 eV, has (+3/+2) shallow, about 0.12 eV from the conduction-band bottom by a hydrogen-like model; (+2/+1) not settled; (+1/0) not settled. Not all of that study's levels are settled.", "At a charge of +3, its 3 nearest Ti (at first 1.88 to 1.95 Å away) move about 0.3 Å outwards. At a charge of +2, with one unpaired electron and 80% of the atoms' spin on one Ti, its 3 nearest Ti (at first 1.88 to 1.95 Å away) move about 0.3 Å outwards.", "At a charge of +2, DD-RSH-CAM leaves a force of 1.4 eV/Å, net of any in the perfect cell, on an atom, so that state might gain up to some tenths of an eV by relaxing.", "The study in r²SCAN has these doubts, which the hybrid hasn't tested. With the Fermi level at the conduction-band bottom, O on N's site and a distant vacancy of O together cost 0.9 eV less, so there this vacancy may turn into such a pair. A separate search, for the crystal's doping limits, found this defect lower, with a formation energy at the valence-band top of −2.19 eV at a charge of +2, though perhaps on another site. So a stable charge or a level may be missing or wrong here.", "The remaining notes are on the crystal's structure and ground state.", "Another structure of this formula, one from the Materials Project in space group Cm too but with its atoms arranged differently, lies 26 meV per atom below the crystal."]}, "run_times": {"this_property": ["Our DFT code, r²SCAN DFPT permittivity and Born charges with their ground state (16 atoms, 80 k-points, further k-points of its own for the field's response): 43 s on 16 vCPUs (Intel Xeon).", "Our DFT code, RPA@r²SCAN dielectric matrix at one q-point with its ground state (16 atoms, 4 k-points, 765 empty bands, 150 eV screening cutoff): 10 s on 16 vCPUs (AMD EPYC).", "Our DFT code, DD-RSH-CAM single point (16 atoms, 60 k-points): 2.0 min on 16 vCPUs (Intel Xeon).", "Our DFT code, DD-RSH-CAM's screened stand-in single point with band energies (16 atoms, 60 k-points, bands at 4 k-points): 2.7 min on 16 vCPUs (Intel Xeon).", "Our DFT code, r²SCAN single point (16 atoms, 48 k-points): 12 s on 4 vCPUs (AMD EPYC).", "Our DFT code, HSE06 single point with band energies (16 atoms, 60 k-points, bands at 4 k-points): 2.1 min on 16 vCPUs (AMD EPYC).", "Our DFT code, r²SCAN single point with band energies (16 atoms, 108 k-points, bands at 4 k-points): 21 s on 4 vCPUs (AMD EPYC).", "Our DFT code, r²SCAN DFPT Γ-point phonons, permittivity and Born charges with their ground state (16 atoms, 80 k-points, further k-points of its own for the field's response): 61 s on 16 vCPUs (AMD EPYC).", "pydefect, finite-size charge corrections, 15 runs: 2 to 4 s each on 4 vCPUs, summing to 36 s.", "Its runs, timed or not, include those on the perfect crystal, and the semilocal search for the defect's structures."]}}